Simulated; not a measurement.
{"formula": "WMoS4", "space_group": "P-3m1", "property": "point defect", "of": {"defect": "S vacancy", "site": ["S", "2d", "1/3", "2/3", 0.4377]}, "method": {"name": "r²SCAN+rVV10 supercell at one k-point, searched from several starting structures in PBEsol, corrected for its size, and set against HSE06's band edges", "program": "VASP 6.6.1, with our DFT code for the band edges and the permittivity, and pydefect 0.10.1 for the correction", "known_error": "Seven anion vacancies' levels were 0.6 eV from measured ones on average; formation energies were 0.5 eV off for Schottky and Frenkel pairs, nearly all in halides, and a like calculation of neutral oxygen vacancies was 0.8 eV off."}, "caution": "Some of these results are doubtful; see the notes after them.", "values": {"host_band_gap_eV": 1.35, "stable_charges": [0, -1, -2], "transition_levels": [{"charges": "0/-1", "above_valence_band_eV": 0.91, "below_conduction_band_eV": 0.44}, {"charges": "-1/-2", "above_valence_band_eV": 1.07, "below_conduction_band_eV": 0.28}], "formation_energy_with_fermi_level_at_valence_band_top_eV": {"0": 1.77, "-1": 2.68, "-2": 3.75}, "formation_energy_with_fermi_level_in_mid_gap_eV": 1.77, "growth_for_these_energies": {"favours_the_defect": "most", "chemical_potentials_from_elements_at_0_K_eV": {"S": -1.38}, "in_equilibrium_with": ["elemental W", "solid MoS₂ from the Materials Project"]}, "opposite_growth": {"chemical_potentials_from_elements_at_0_K_eV": {"S": 0.0}, "in_equilibrium_with": ["elemental S"], "adds_to_formation_energy_eV": 1.37}, "unpaired_electrons": {"0": 0, "-1": 1, "-2": 0}, "capture_of_a_carrier": {"charge_before": -1, "captures": "hole", "zero_phonon_line_eV": 0.91, "relaxation_energy_eV": 0.06, "mean_phonon_energy_meV": null, "huang_rhys_factor": null, "classical_barrier_to_nonradiative_capture_eV": null, "emission_peak_if_radiative_eV": 0.85, "emission_width_at_300_K_eV": 0.13}}, "structure": {"cell": {"a": 3.172, "c": 24.925}, "sites": [["W", "2d", "1/3", "2/3", 0.1253], ["Mo", "2d", "1/3", "2/3", 0.6247], ["S", "2d", "1/3", "2/3", 0.3128], ["S", "2d", "1/3", "2/3", 0.4377], ["S", "2d", "1/3", "2/3", 0.8121], ["S", "2d", "1/3", "2/3", 0.9374]], "relaxed_in": "r²SCAN+rVV10", "starting_structure": "a calculated one from the Alexandria database"}, "ground_state": {"method": "r²SCAN+rVV10", "program": "our DFT code", "energy_above_hull_meV_per_atom": 0, "magnetic_order": "none"}, "notes_on_the_results": {"notes": ["Charges from +2 to −2 were calculated, in a supercell of 108 atoms whose images lie 9.5 Å apart. There, at one mean-value k-point, away from Γ, VASP relaxed eleven defect structures with PBEsol, and then, with r²SCAN+rVV10, the best at each charge that the defect held. A relaxation stops, often at its first step in the second functional, once it is predicted to gain under 4 meV more in the first or 8 meV in the second, and that gain is counted. One that runs out of steps may have up to 50 meV left. The size correction (after Kumagai and Oba) uses a static permittivity of 5.6 to 14.0 by axis. Of three sites it is on the one that is lowest at a charge of +2, by 0.01 and 0.23 eV in PBEsol. Its other charges were started only there, and on another site its levels may differ. Of the four sites that S has, only three were calculated.", "Aligned by the mean electrostatic potential, HSE06's valence-band top lies 0.25 eV below r²SCAN+rVV10's, and its conduction-band bottom 0.09 eV above r²SCAN+rVV10's, whose gap is 1.01 eV with the supercell's settings. These values leave out spin–orbit coupling, which narrows the ground state's gap by 0.02 eV. Unless it is said below, a deep level stays put while those edges move, so its depth changes by that edge's shift.", "At a charge of 0, its 3 nearest Mo (at first 2.40 Å away) move by under 0.05 Å on average. At a charge of −1, with one unpaired electron and 77% of the atoms' spin on two Mo, its 3 nearest Mo (at first 2.40 Å away) move by under 0.05 Å on average. At a charge of −2, its 3 nearest Mo (at first 2.40 Å away) move by under 0.05 Å on average.", "At a charge of −1 the defect can capture a hole from the valence-band top, which frees 0.91 eV. The atoms then move, by 1.0 amu^½ Å in mass-weighted distance, and give 0.06 eV to phonons, so the emission peaks at 0.85 eV. They relax too little within the cell for the phonons' energy to be told from noise, but by a classical estimate the band is 0.13 eV wide at half its height at 300 K. As it came, that energy is 31 meV, for a Huang–Rhys factor of 1.9, which is only for information. The two states' parabolas cross 3.0 eV up, which is the classical barrier to capture without light. Any error in HSE06's gap passes into these energies. With so little relaxation the barrier can't be told from noise either. In our tests in GaN, this method's emission peaks were 0.15 to 0.9 eV too low.", "That near the conduction-band bottom, and at so high a charge, (−1/−2) may not lie in the gap at all, given the error of the correction for the cell's size.", "The charge −1 is stable by only 0.08 eV, which is within this method's error, so it may not be stable at all.", "The remaining notes are on the crystal's structure and ground state.", "The crystal's relaxation moved far from the starting structure.", "At its size, the gap in r²SCAN+rVV10 is typically 20 to 40% too narrow, by our tests, and can be under half the real one."]}, "run_times": {"this_property": ["Our DFT code, r²SCAN single point, 2 runs (12 atoms): 4 s (49 k-points) and 21 s (225 k-points) on 4 vCPUs.", "Our DFT code, r²SCAN single point with band energies (12 atoms, 144 k-points, bands at 122 k-points): 8 s on 16 vCPUs (AMD EPYC).", "Our DFT code, r²SCAN single point with band energies, 3 runs (12 atoms, 144 k-points): from 6 s (bands at 21 k-points) to 20 s (bands at 17 k-points) on 4 vCPUs, summing to 34 s.", "Our DFT code, HSE06 single point with band energies (12 atoms, 144 k-points, bands at 1 k-point): 1.9 min on 16 vCPUs (AMD EPYC).", "Our DFT code, HSE06 single point (12 atoms, 144 k-points): 61 s on 16 vCPUs (AMD EPYC).", "Our DFT code, r²SCAN DFPT Γ-point phonons, permittivity and Born charges with their ground state (12 atoms, 144 k-points, further k-points of its own for the field's response): 44 s on 16 vCPUs (AMD EPYC).", "pydefect, finite-size charge corrections, 12 runs: 2 to 4 s each on 4 vCPUs (AMD EPYC), summing to 37 s.", "Its runs, timed or not, include those on the perfect crystal, and any on an element, but not those behind its hull of competing phases."]}}